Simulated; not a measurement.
{"formula": "ErPtSi", "space_group": "Pnma", "property": "electric field gradients and quadrupole couplings", "method": {"name": "r²SCAN", "program": "our DFT code", "known_error": "These runs use's own PAW data, which differ from the ground state's."}, "notes": ["The gradients are for atoms at rest. Vzz is the tensor's principal value of largest size.", "Spin–orbit coupling is left out, which can move the gradients at and beside Pt. In our tests it moved some heavy elements' by next to nothing, and Bi's in Bi₂Se₃ by over half.", "We haven't compared a gradient at Pt with measurement, so the known error doesn't cover it.", "In our tests on five metals of lanthanides with 4f in the core, each relaxed in both codes, our DFT code's and VASP's gradients at atoms other than the lanthanide and Pt differed by up to a quarter, and small ones and their asymmetries by more.", "The remaining notes are on the crystal's structure and ground state.", "A real form can lie above another if it is made at high pressure or temperature. DFT can also misrank two forms, as r²SCAN puts rutile above anatase, and hcp Co above bcc.", "Er is calculated as trivalent, with its 4f electrons held in the core, so their moment and levels are left out. Its PAW file is pslibrary's, regenerated with an added f projector that was set by agreement with VASP.", "The ground state's values with spin–orbit coupling are our DFT code's without it, plus the changes that VASP finds in r²SCAN, since our DFT code can't add it with our PAW files that hold 4f electrons in the core."], "caution": "Some of these results are doubtful; see the notes after them.", "values": {"sites": {"Er": {"Vzz_1e21_V_per_m2": null}, "Pt": {"Vzz_1e21_V_per_m2": 16.4, "asymmetry": 0.22, "Vzz_axis": "towards a neighbouring Si"}, "Si": {"Vzz_1e21_V_per_m2": 2.66, "asymmetry": 0.13}}}, "structure": {"cell": {"a": 6.924, "b": 4.247, "c": 7.399}, "sites": [["Er", "4c", 0.0037, 0.25, 0.2014], ["Pt", "4c", 0.2995, 0.25, 0.9151], ["Si", "4c", 0.1871, 0.25, 0.5885]], "relaxed_in": "r²SCAN", "starting_structure": "a calculated one from the Materials Project"}, "ground_state": {"method": "r²SCAN", "program": "our DFT code", "energy_above_hull_meV_per_atom": 8, "magnetic_order_without_4f_moments": "none"}, "notes_on_the_results": {"notes": ["In 10²¹ V/m², Vzz comes out as +1.41 (asymmetry 0.12) at Er. That isn't given as a value, since the 4f electrons are frozen as a round shell, which leaves out their own gradient.", "By Löwdin's projections in our DFT code, Pt's d orbitals hold 8.92 electrons, and dxy + dx²−y² − (dxz + dyz)/2 − dz² is −0.04, with z along the axis of Vzz. These counts move charge from anions to cations, so they compare only between sites with like neighbours, and to about 0.03 electron. A positive imbalance makes Vzz more positive, but uneven p orbitals, which aren't counted, often outweigh it.", "The gradient at Pt is what is left of large parts that cancel.", "At Si, a coarser mesh of k-points may change the gradient by up to a quarter, or by 0.04 × 10²¹ V/m² where it is small.", "The remaining notes are on the crystal's structure and ground state.", "The crystal lies 8 meV per atom above another structure of this formula, one built by analogy with a form of ErPdSi, in space group Pmmn."]}, "run_times": {"this_property": ["Our DFT code, r²SCAN single point with electric field gradients (12 atoms, 910 k-points): 80 s on 4 vCPUs (Intel Xeon).", "Our DFT code, r²SCAN single point with electric field gradients on a coarser k-mesh as a check (12 atoms, 400 k-points): 26 s on 4 vCPUs (Intel Xeon).", "Our DFT code, r²SCAN single point (12 atoms, 400 k-points): 45 s on 4 vCPUs (AMD EPYC).", "Together these used 10 vCPU-minutes."]}}